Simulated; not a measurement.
{"property": "adsorption energy beyond DFT", "adsorbate": "HCl", "adsorbate_name": "hydrogen chloride", "adsorbate_formula": "HCl", "surface": "dried amorphous SiO₂, with strained, exposed Si and 1.4 free OH per nm²", "series": ["Adsorption of the hydrides of Si, P, S and Cl on dried amorphous SiO₂, with strained, exposed Si and 1.4 free OH per nm², changing the element", "Adsorption of the hydrogen halides on dried amorphous SiO₂, with strained, exposed Si and 1.4 free OH per nm², changing the halogen", "Adsorption of chlorinating gases on dried amorphous SiO₂, with strained, exposed Si and 1.4 free OH per nm², changing the gas", "Adsorption of HCl on amorphous SiO₂, changing how the surface is ended"], "definition": "The energy of the slab with one adsorbate, less those of the relaxed clean slab and the free adsorbate, so that a negative one means binding. It has no zero-point, thermal or spin–orbit term.", "slab": "The slab was cut from a glass that the learned potential PET-MAD-S 1.6 quenched from the melt, and that r²SCAN+rVV10 relaxed to zero stress. Its lower part is held, and the cut bonds there are capped with H or OH. That potential chose which silanols to condense, and annealed the top, and r²SCAN+rVV10 then chose among several forms. Its cell has 58 O, 29 Si and 8 H, and one adsorbate on one side, which is 0.69 per nm².", "structures": "A value beyond DFT is from single points on r²SCAN+rVV10's lattice and structures, and not at its own minimum. The structure with the adsorbate is the lowest found in which it stays whole, from poses that learned potentials proposed. No atom of it is within bonding distance of the surface. It donates 1 hydrogen bond and accepts 1 hydrogen bond. Within the slab 1 Si–O bond formed.", "methods": {"RPA": "Exact exchange and the RPA's correlation on PBEsol's orbitals, with PAW, cutoffs of 570 eV for the orbitals and 200 eV for the response, and the DFT code's own corrections for that cutoff and for the mesh. It takes the whole slab, without spin, in a cell 20 Å high, with the Γ point, and the free adsorbate in a box. rSE adds renormalised single excitations.", "CCSD(T)-corrected": "The slab's value in RPA+rSE, plus CCSD(T)'s less RPA+rSE's on the slab's atoms that lie round the adsorbate, which are cut alike from the clean slab. With H on their 17 cut bonds they make a cluster of 2 separate pieces, H14O10Si7 and H4OSi. CCSD(T) is MP2, extrapolated from triple- and quadruple-zeta sets with half of the counterpoise correction, plus its difference from MP2 in the smaller set, with frozen cores, frozen natural orbitals and a tolerance of 1 meV. The sets are correlation-consistent, with diffuse functions on Cl and O. The cluster's RPA is extrapolated like its MP2, and its functionals take the larger set.", "the functionals": "Plane-wave PAW DFT, with a dipole correction and Gaussian smearing of 0.01 eV, extrapolated to none. r²SCAN+rVV10 relaxed the slabs at a cutoff of 570 eV with the Γ point. rev-vdW-DF2, RPBE-D3, HSE06-D3 and ωB97M-V are self-consistent single points on those structures, at 510 eV (570 for ωB97M-V). D3 is the dftd3 library's, with zero damping for RPBE and Becke–Johnson damping for HSE06. The free adsorbate is in a box, at Γ. The DFT code's cutoffs are the middle of a smooth edge, and its single points have its search for lower electronic states. The slab's runs have no spin, and that with the adsorbate was tested for a magnetic state."}, "known_errors": {"beyond DFT": "This sort of face and adsorbate is unchecked against measurements. Against 14 measured energies of small molecules on hydroxylated silica, CCSD(T)-corrected erred by 0.43 eV (79%) on average, nearly all by binding too strongly, which missed our marks; r²SCAN+rVV10 erred by 0.51 eV (95%) in the same cases. All but one set a powder against the best site of one patch of glass, which is a hollow or a strained Si. In tests of convergence alone, a finer mesh or a higher response cutoff moved the RPA by 0.01 eV (1%) on average. A larger cluster moved the corrected value by 0.01 eV (1%). It also keeps the difference between RPA+rSE in plane waves and in Gaussians, which was 0.02 eV (2%) on average and 0.09 eV at most.", "the functionals": "Against 14 measured energies of small molecules on hydroxylated silica, r²SCAN+rVV10 failed our check. It missed them by 0.51 eV on average (95% of their mean), mostly binding too strongly, and changes between like cases by 0.30 eV (326%). The other methods' errors in the energies were 83% in rev-vdW-DF2, 78% in RPBE-D3, 101% in HSE06-D3 and 93% in ωB97M-V. All but one of those cases set a powder against the best site of a small patch of glass, which has deep hollows and strained Si. They leave out additions across a Si–O bond, by a rule made after the first results. On quartz, the one crystal, r²SCAN+rVV10's error was 5%. None of those adsorbates had Cl. In 76 adsorptions of molecules on silicon and, less often, its oxide and nitride, mostly weak ones, the mean differences from our values corrected to CCSD(T) were 8% (0.05 eV) for r²SCAN+rVV10, 10% for rev-vdW-DF2, 12% for ωB97M-V, 15% for RPBE-D3 and 17% for HSE06-D3. In 70 random cases, two searches that were at least as thorough as this one differed by over 0.05 eV in five (by up to 1.2 eV, or about 50%), and in a sixth only one of them found a minimum with the molecule whole. So a lower structure is missed in a few per cent or more. In 25 cases, 1.3 to 2 times the area moved the energy by 0.02 eV on average (1%), and 0.19 at most. In 27 cases on nine crystalline faces, a slab half as thick again moved it by 0.01 eV on average (1%) and 0.08 at most, but on rutile TiO₂(110) the thickness moved it by up to 0.3 eV (12%). "}, "notes": ["This is one patch of 1.5 nm² of one glass, whose sites differ from each other and from other patches'. It has strained small rings, and hollows about 5 Å deep. Its two silanols are a vicinal pair, with no hydrogen bond. One top Si is strongly flattened, and may be unusually reactive.", "The energies here count from a higher, metastable form."], "adsorption_energy_eV": {"CCSD(T)-corrected": -0.33, "RPA+rSE": -0.44, "RPA": -0.28, "r²SCAN+rVV10": -0.49, "rev-vdW-DF2": -0.44, "RPBE-D3": -0.36, "HSE06-D3": -0.49, "ωB97M-V": -0.41}, "agreement": "All the methods agree on the sign.", "by_how_much_each_binds_more_than_that_CCSD(T)_value_percent": {"RPA+rSE": 33, "RPA": -15, "r²SCAN+rVV10": 48, "rev-vdW-DF2": 33, "RPBE-D3": 9, "HSE06-D3": 48, "ωB97M-V": 24}, "parts_of_RPA+rSE_eV": {"without_correlation": 0.64, "RPA_correlation": -0.92, "single_excitations": -0.16}, "the_cluster": {"adsorption_energy_on_it_alone_eV": {"r²SCAN+rVV10": -0.08, "ωB97M-V": 0.01, "Hartree–Fock": 0.85, "MP2": -0.03, "RPA": 0.12, "RPA+rSE": -0.08, "CCSD(T)": 0.04}, "the_slab's_CCSD(T)_value_with_r²SCAN+rVV10_in_place_of_RPA+rSE_eV": -0.36, "whole_counterpoise_correction_of_extrapolated_MP2_eV": 0.013, "largest_T1_diagnostic": 0.013, "structure": {"about": "In Å, with z along the outward normal. The cluster's last 17 H are its caps.", "adsorbate": ["Cl 0.00 0.00 0.00", "H -0.97 -0.17 -0.89"], "cluster": ["O -0.67 1.14 -3.62", "Si 0.95 1.28 -3.61", "Si -5.27 -2.52 -3.65", "O -3.35 1.16 -3.76", "Si -2.00 0.27 -3.45", "Si -4.77 0.44 -3.56", "O -4.33 -1.17 -3.16", "Si 1.54 -1.76 -3.20", "O 1.62 -0.12 -3.14", "O 0.00 -2.17 -2.94", "O 1.32 2.58 -2.68", "Si -1.04 -3.32 -2.44", "O -2.13 -0.41 -2.01", "O -2.27 -2.75 -1.48", "Si -3.38 -1.50 -1.43", "O -3.86 -0.23 -0.47", "Si -1.12 4.24 -0.46", "O -4.76 -2.44 -0.97", "O -0.28 3.20 0.44", "H -0.39 2.25 0.35", "H 1.35 1.56 -5.01", "H -5.43 -2.65 -5.12", "H -4.41 -3.68 -3.30", "H -6.47 -2.23 -2.83", "H -2.10 -0.88 -4.39", "H -5.72 0.32 -4.69", "H -5.47 1.00 -2.37", "H 2.00 -2.22 -4.54", "H 2.40 -2.42 -2.19", "H 0.96 3.47 -2.66", "H -1.69 -3.92 -3.63", "H -0.21 -4.39 -1.83", "H -4.65 0.30 -0.63", "H -0.84 4.06 -1.91", "H -2.58 4.01 -0.30", "H -0.54 5.56 -0.10", "H -5.68 -2.18 -1.04"]}}, "run_times": ["r²SCAN+rVV10 and ωB97M-V on capped clusters or the free adsorbate, in a quadruple-zeta basis, in the DFT code (39 atoms): 13 s on one H200.", "r²SCAN+rVV10 and ωB97M-V on capped clusters or the free adsorbate, in a quadruple-zeta basis, in the DFT code (2 atoms): 3 s on 16 vCPUs (AMD EPYC).", "MP2 on capped clusters or the adsorbate, in triple- and quadruple-zeta bases, in the DFT code (37 atoms): 116 s on one H200.", "MP2 on capped clusters or the adsorbate, in triple- and quadruple-zeta bases, in the DFT code (2 atoms): 4 s on 16 vCPUs (AMD EPYC).", "the RPA on PBEsol's orbitals, for capped clusters or the adsorbate, in triple- and quadruple-zeta bases, in the DFT code (39 atoms): 108 s on one H200.", "the RPA on PBEsol's orbitals, for capped clusters or the adsorbate, in triple- and quadruple-zeta bases, in the DFT code (2 atoms): 3 s on 16 vCPUs (AMD EPYC).", "CCSD(T) on capped clusters or the free adsorbate, in a triple-zeta basis, in the DFT code (39 atoms): 36 s on one H200.", "CCSD(T) on capped clusters or the free adsorbate, in a triple-zeta basis, in the DFT code (2 atoms): 2 s on 16 vCPUs (AMD EPYC).", "the RPA on PBEsol's orbitals, in the DFT code, 3 runs (2 to 97 atoms): 21 to 59 s each on one H200."]}